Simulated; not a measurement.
{"formula": "Ni4Se3S", "space_group": "Pmn2_1", "property": "Bader charges", "method": {"name": "r²SCAN, with Bader's analysis of the density", "program": "our DFT code", "known_error": "In our tests on over 100 crystals, our DFT code's and VASP's mean charges of an element differed by 0.01 e in the median, and by about 0.3 e at most, in perchlorates, where our DFT code's match a calculation with all the electrons."}, "notes": ["Sites are numbered by element in the order of the structure's list, and are given only where an element's atoms differ by 0.05 e or more.", "A Bader charge is not an oxidation state: in a salt it's usually smaller, and in an alloy it also counts how the atoms share the space.", "Our own script averages the atoms' charges, and gives any maximum of the density on a bond between two like atoms of a non-metal or metalloid to those atoms.", "Electrons between the atoms, as in an electride, count as an atom's unless the density has a maximum there."], "structure": {"cell": {"a": 7.012, "b": 6.232, "c": 6}, "sites": [["Ni", "2a", 0, 0.0877, 0], ["Ni", "2a", 0, 0.8368, 0.406], ["Ni", "4b", 0.1923, 0.701, 1.0006], ["Se", "2a", 0, 0.2012, 0.3635], ["Se", "4b", 0.2215, 0.3449, 0.8633], ["S", "2a", 0, 0.8348, 0.7645]], "relaxed_in": "r²SCAN", "starting_structure": "a calculated one from the Alexandria database"}, "values": {"mean_charges_e": {"Ni": 0.4, "Se": -0.35, "S": -0.56}, "charges_of_unlike_sites_e": {"Se1": -0.4, "Se2": -0.33}, "mean_basin_volumes_Å3": {"Ni": 12.2, "Se": 21.4, "S": 18.2}}, "ground_state": {"method": "r²SCAN", "program": "our DFT code", "energy_above_hull_meV_per_atom": 54, "magnetic_order": "none"}, "run_times": {"this_property": ["Our DFT code, r²SCAN single point with Bader charges (16 atoms, 336 k-points): 39 s on 16 vCPUs (Intel Xeon)."]}}